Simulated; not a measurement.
{"formula": "MgZnSe2", "space_group": "I-42d", "property": "Raman spectrum", "method": {"name": "harmonic modes at Γ, from force constants by displacements in r²SCAN+rVV10, and Born charges and Raman tensors by perturbation theory in r²SCAN, with Placzek's formula for a powder's areas at 532 nm and 300 K, off resonance", "program": "The DFT code, with our own scripts for the modes, their symmetries and their areas", "known_error": "In our tests on 40 insulators, half of 110 measured Raman lines were met within 1.4%, and nine in ten within 7%; the line of largest area was the one that is measured strongest in 8 of 10 crystals (whose spectra we took from memory), and no efficiency was set against a measured one."}, "notes": ["Strongest means of largest area. Widths aren't calculated, and a narrow line may stand taller.", "Only a few kinds of bond are examined in naming a mode's motion, so it may also stretch others.", "The remaining notes are on the crystal's structure and ground state.", "The gap in r²SCAN+rVV10 is typically 20 to 30% too narrow, by our tests."], "caution": "Some of these results are doubtful; see the notes after them.", "values": {"lines_allowed_by_symmetry": 13, "strongest_line_cm-1": 99, "strongest_line_percent_of_area": 43, "strongest_line_efficiency_1e-9_per_cm_per_sr": 34, "total_efficiency_1e-9_per_cm_per_sr": 79, "lines": [{"frequency_cm-1": 74, "symmetry": "E", "area_percent_of_strongest": 5, "kinetic_energy_and_motion": "Se 51%, Zn 40%"}, {"frequency_cm-1": 91, "symmetry": "B2", "area_percent_of_strongest": 51, "kinetic_energy_and_motion": "Se 51%, Zn 32%, Mg 17%"}, {"frequency_cm-1": 93, "symmetry": "B1", "area_percent_of_strongest": 6, "kinetic_energy_and_motion": "Se 46%, Zn 42%"}, {"frequency_cm-1": 99, "symmetry": "E", "area_percent_of_strongest": 100, "kinetic_energy_and_motion": "Se 64%, Zn 23%"}, {"frequency_cm-1": 173, "symmetry": "A1", "area_percent_of_strongest": 6, "kinetic_energy_and_motion": "Se 100%"}, {"frequency_cm-1": 193, "symmetry": "E", "area_percent_of_strongest": 5, "kinetic_energy_and_motion": "Zn 70%, Se 28%; stretches Zn–Se"}, {"frequency_cm-1": 205, "symmetry": "E", "area_percent_of_strongest": 6, "kinetic_energy_and_motion": "Se 59%, Zn 40%; stretches Zn–Se"}, {"frequency_cm-1": 209, "symmetry": "B1", "area_percent_of_strongest": 16, "kinetic_energy_and_motion": "Zn 56%, Se 43%; stretches Zn–Se"}, {"frequency_cm-1": 210, "symmetry": "B2", "area_percent_of_strongest": 3, "kinetic_energy_and_motion": "Se 58%, Zn 42%; stretches Zn–Se"}, {"frequency_cm-1": 279, "symmetry": "B2", "area_percent_of_strongest": 8, "kinetic_energy_and_motion": "Mg 73%, Se 27%; stretches Mg–Se"}, {"frequency_cm-1": 285, "symmetry": "E", "area_percent_of_strongest": 5, "kinetic_energy_and_motion": "Mg 83%, Se 17%; stretches Mg–Se"}, {"frequency_cm-1": 288, "symmetry": "E", "area_percent_of_strongest": 16, "kinetic_energy_and_motion": "Mg 82%, Se 18%; stretches Mg–Se"}, {"frequency_cm-1": 300, "symmetry": "B1", "area_percent_of_strongest": 8, "kinetic_energy_and_motion": "Mg 86%; stretches Mg–Se"}], "optical_modes_by_where_symmetry_allows_them": {"Raman": "A1 + 3B1", "Raman and infrared": "3B2 + 6E", "neither Raman nor infrared": "2A2"}, "mean_electronic_permittivity": 5.17}, "structure": {"cell": {"a": 5.8, "c": 11.514}, "sites": [["Mg", "4a", 0, 0, 0], ["Zn", "4b", 0, 0, 0.5], ["Se", "8d", 0.2657, 0.25, 0.125]], "relaxed_in": "r²SCAN+rVV10", "starting_structure": "a calculated one from the Alexandria database"}, "ground_state": {"method": "r²SCAN+rVV10", "program": "dft", "energy_above_hull_meV_per_atom": 25, "magnetic_order": "none"}, "notes_on_the_results": {"notes": ["With a least direct gap of only 2.58 eV in r²SCAN+rVV10, the Raman strengths are rough, and in our test a gap of 1.2 eV gave ZnO the wrong strongest line. They grow fast as a gap narrows, so any error in the gap shows in them, and a laser of 2.33 eV that is near the real gap, or above it, gives other strengths, by resonance.", "Polar modes are given at their transverse frequencies, with only the Raman area that is scattered within about 15 cm⁻¹ of those. Their longitudinal and oblique waves scatter at other frequencies, up to 329 cm⁻¹, and are left out of the lines, the total and the shares.", "A separate calculation of its harmonic spectrum, by frozen waves, found no imaginary mode at its own wavevectors."]}, "run_times": {"this_property": ["r²SCAN+rVV10 finite-difference Γ-point phonons with their ground state (8 atoms, 75 k-points): 30 s on 16 vCPUs (AMD EPYC).", "r²SCAN DFPT permittivity and Born charges with their ground state (8 atoms, 75 k-points, further k-points of its own for the field's response): 34 s on 4 vCPUs (AMD EPYC).", "r²SCAN DFPT Raman tensors and χ⁽²⁾ with their ground state (8 atoms, 4×4×4 k-mesh, 6×6×6 k-mesh for the density and further k-points of its own for the field's response): 82 s on 16 vCPUs (AMD EPYC).", "Together these used 32 vCPU-minutes."]}}